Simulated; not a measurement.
{"formula": "Zn3MnO4", "space_group": "Pmn2_1", "property": "relaxed structure and formation energy", "method": {"name": "r²SCAN+U (U = 1.7 eV on Mn)", "program": "dft", "known_error": "On oxides and halides with a U in our tests, it missed measured formation enthalpies by 0.03 eV per atom and volumes by 1% on average. Its competing phases and elements may have used one too. Put on one zero, their energies agreed within 0.13 meV per atom in nine of ten, but about one magnetic run in fifty ended in another state."}, "notes": ["A learned potential took the relaxation's first steps, and DFT finished it. No distortion of lower symmetry was looked for, except any that an order of spins or orbitals brings, so the crystal may be unstable against one.", "The hull is built from a list of measured and predicted phases of these elements, in the same method. Most of those were relaxed by a learned potential and then loosely by DFT, which in a few left the potential's cell as it was.", "The energies of the metals with a U, and of O₂, F₂ and Cl₂, each have a shift that is fitted to measured formation enthalpies.", "A label such as Zn1 counts that element's sites, in the structure's order.", "The formation energy is relative to hcp Zn, Mn's fitted energy and O₂'s fitted energy.", "Our list of phases has no other structure of this formula, so none was compared.", "In our tests on oxides of divalent Mn or Ni, the gap in r²SCAN with a U was mostly too narrow, by up to 1.8 eV.", "r²SCAN+U can choose the wrong magnetic order, or give one to a crystal that really has none."], "caution": "Some of these results are doubtful; see the notes after them.", "values": {"formation_energy_eV_per_atom": -1.764, "energy_above_hull_meV_per_atom": 12, "band_gap_eV": 0.55, "gap_is_direct": true, "least_direct_gap_eV": 0.55, "density_g_per_cm3": 5.35, "volume_Å3_per_atom": 12.22, "magnetic_order": "ferromagnetic", "kind_of_order_is_decided_in_this_method": false, "net_moment_μB_per_formula_unit": 5.0, "dimensions_of_bonding": 3, "is_polar": true, "nearest_neighbours_Å": {"Zn–O": 1.96, "Mn–O": 2.05}, "neighbours": {"Zn1": "4 O (2 at 1.96 and 2 at 1.98 Å) [ZnO₄ tetrahedron]", "Zn2": "4 O (2 at 1.97 and 2 at 1.98 Å) [ZnO₄ tetrahedron]", "Mn": "4 O (2 at 2.05, 1 at 2.06 and 1 at 2.07 Å) [MnO₄ tetrahedron]", "O1": "3 Zn (2 at 1.97 and 1 at 1.98 Å) and 1 Mn at 2.06 Å", "O2": "3 Zn at 1.98 Å and 1 Mn at 2.07 Å", "O3": "3 Zn (1 at 1.96, 1 at 1.97 and 1 at 1.98 Å) and 1 Mn at 2.05 Å"}, "shortest_distances_of_other_pairs_Å": {"Zn–Zn": 3.23, "Zn–Mn": 3.24}, "lowest_mixture_of_other_formulas": [{"formula": "ZnO", "space_group": "P6_3mc", "share_of_atoms": 0.75, "formation_energy_eV_per_atom": -1.71, "structure_is_from": "the Materials Project"}, {"formula": "MnO", "space_group": "Fm-3m", "share_of_atoms": 0.25, "formation_energy_eV_per_atom": -1.97, "structure_is_from": "the Materials Project"}], "energy_above_that_mixture_meV_per_atom": 12}, "structure": {"cell": {"a": 6.547, "b": 5.672, "c": 5.264}, "sites": [["Zn", "2a", 0, 0.1719, 0], ["Zn", "4b", 0.2494, 0.665, 0.0007], ["Mn", "2a", 0, 0.8353, 0.5005], ["O", "2a", 0, 0.1793, 0.6243], ["O", "2a", 0, 0.8371, 0.1067], ["O", "4b", 0.2434, 0.3379, 0.1253]], "relaxed_in": "r²SCAN+U (U = 1.7 eV on Mn)", "before_relaxation": {"source": "a calculated one from the Alexandria database", "space_group": "Pmn2_1", "cell": {"a": 6.657, "b": 5.765, "c": 5.349}, "sites": [["Zn", "2a", 0, 0.172, 0], ["Zn", "4b", 0.2494, 0.6649, 0.0008], ["Mn", "2a", 0, 0.8352, 0.5013], ["O", "2a", 0, 0.1788, 0.624], ["O", "2a", 0, 0.8371, 0.1074], ["O", "4b", 0.2437, 0.3376, 0.1251]]}}, "notes_on_the_results": {"notes": ["Through its 4 O, each Zn shares corners with 8 Zn (Zn–O–Zn 110 to 113°) and 4 Mn. Through its 4 O, Mn shares corners with 12 Zn.", "The relaxed crystal is itself among the listed phases, one from Alexandria.", "The magnetic order is undecided, since the lowest states are too close to rank with confidence.", "The gap depends on the order: in r²SCAN+U and on the same k-points, another state, with opposed spins and no net moment, has a gap that is 0.39 eV wider.", "Occupations of the d shells' natural orbitals, out of 1 for each spin, with U = 1.7 eV on Mn: Mn, majority 1.00 × 2, 0.99 × 3 and minority 0.08 × 3, 0.04 × 2.", "The band gap is direct, at Γ. Both edges of the gap belong to the majority spin."]}, "run_times": {"relaxation_and_ground_state": ["The learned potential PET-OMat, first guess at the structure, which DFT may not use (16 atoms): 12 s on 4 vCPUs (AMD EPYC).", "r²SCAN+U single point, 5 runs (16 atoms, spin-polarised): from 29 s (96 k-points, light settings) to 43 s (128 k-points, light settings) on 4 vCPUs (AMD EPYC), summing to 3.1 min.", "r²SCAN+U single point, 13 runs (spin-polarised): from 14 s (16 atoms, 96 k-points, light settings) to 39 s (32 atoms, 120 k-points) on 16 vCPUs (AMD EPYC), summing to 4.6 min.", "r²SCAN+U relaxation (16 atoms, 96 k-points, spin-polarised, 5 steps): 22 s on 16 vCPUs (AMD EPYC).", "r²SCAN+U single point with band energies, 3 runs (16 atoms, 240 k-points, spin-polarised): from 19 s (bands at 4 k-points) to 36 s (bands at 138 k-points) on 16 vCPUs (AMD EPYC), summing to 82 s.", "Together these used 1.9 vCPU-hours."]}}